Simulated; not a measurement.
{"formula": "La2Zn2N3", "space_group": "C2/m", "property": "electric field gradients and quadrupole couplings", "method": {"name": "r²SCAN", "program": "dft", "known_error": "In our tests on 74 crystals, 83 quadrupole couplings of various elements lay typically 10% from the measured ones, and within 25% four times in five, though small ones can be far off."}, "notes": ["The gradients are for atoms at rest. Vzz is the tensor's principal value of largest size. A coupling is the size of eQVzz/h, for the isotope's tabulated quadrupole moment Q (Stone, IAEA, INDC(NDS)-0833, 2021). A site's number counts its element's sites in the structure's order."], "caution": "Some of these results are doubtful; see the notes after them.", "values": {"sites": {"La": {"Vzz_1e21_V_per_m2": -12.7, "asymmetry": 0.32, "isotope": "139La", "quadrupole_coupling_size_MHz": 63.1, "highest_NQR_line_MHz": 13.4}, "Zn": {"Vzz_1e21_V_per_m2": 4.62, "asymmetry": 0.08, "isotope": "67Zn", "quadrupole_coupling_size_MHz": 13.6, "highest_NQR_line_MHz": 4.08}, "N1": {"Vzz_1e21_V_per_m2": 5.91, "asymmetry": 0.53, "Vzz_axis": "at 17° to its shortest bond (to Zn)", "isotope": "14N", "quadrupole_coupling_size_MHz": 2.92, "highest_NQR_line_MHz": 2.58}, "N2": {"Vzz_1e21_V_per_m2": -3.25, "asymmetry": 0.48, "Vzz_axis": "at 80° to its shortest bond (to Zn)", "isotope": "14N", "quadrupole_coupling_size_MHz": 1.61, "highest_NQR_line_MHz": 1.4}}}, "structure": {"cell": {"a": 11.689, "b": 3.525, "c": 5.268, "beta": 100.49}, "sites": [["La", "4i", 0.3487, 0, 0.7854], ["Zn", "4i", 0.0839, 0, 0.7035], ["N", "2a", 0, 0, 0], ["N", "4i", 0.3141, 0, 0.2758]], "relaxed_in": "r²SCAN", "starting_structure": "a calculated one from the Alexandria database"}, "ground_state": {"method": "r²SCAN", "program": "dft", "energy_above_hull_meV_per_atom": 0, "magnetic_order": "none"}, "notes_on_the_results": {"notes": ["By Löwdin's projections, N1's p orbital along the axis of Vzz holds 1.39 electrons, and the two across it 1.50 each on average; N2's p orbital along the axis of Vzz holds 1.49 electrons, and the two across it 1.42 each on average. These counts move charge from anions to cations, so they compare only between sites with like neighbours, and to about 0.03 electron. In our tests an imbalance of under 0.2 electron followed the gradient poorly.", "At La and Zn, a coarser mesh of k-points may change the gradient by up to a quarter, or by 0.04 × 10²¹ V/m² where it is small."]}, "run_times": {"this_property": ["r²SCAN single point with electric field gradients, 2 runs (7 atoms): 14 s (1,920 k-points) and 26 s (3,920 k-points) on 16 vCPUs (AMD EPYC).", "r²SCAN single point (7 atoms, 960 k-points): 11 s on 16 vCPUs (AMD EPYC).", "Together these used 14 vCPU-minutes."]}}